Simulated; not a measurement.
{"title": "SiHCl₃(g) → SiHCl₂* + Cl*, at two neighbouring atoms of a step's edge (bare Si and bare Si) on otherwise H-covered 4H-SiC(000-1) with bilayer steps", "sort": "dissociative adsorption", "process": "epitaxy on 4H-SiC from the vapour, or its doping, pretreatment or contamination", "equation": "SiHCl₃(g) → SiHCl₂* + Cl*", "surface": "H-covered 4H-SiC(000-1) with bilayer steps: the face that ends in C, with a strip of the top bilayer, four zigzag chains wide, that runs along ⟨11-20⟩ and repeats every eight. The slab is two atomic layers thinner between the strips. The site is at the edge that ends in atoms with one dangling bond each. At the other edge, a top atom of Si is bonded to the lower terrace, and one of C bears two H. The terraces are far narrower than an off-axis wafer's, and only one of the polytype's two sorts of bilayer is on top. Each dangling bond bears H, except at the reacting site. The site is two neighbouring atoms of a step's edge (Si and Si), which are bare. What it costs to uncover a site isn't counted. In the equation, * marks a group on the surface.", "molecules": ["trichlorosilane"], "series": [{"series": "dissociative adsorption, as the face changes (reaction: SiHCl₃(g) → SiHCl₂* + Cl*; crystal: 4H-SiC; cover of the other sites: H)", "what_changes": "the face", "here": "(000-1) with bilayer steps, at two neighbouring atoms of a step's edge (bare Si and bare Si)"}, {"series": "dissociative adsorption, as the reaction changes (crystal: 4H-SiC; face: (000-1) with bilayer steps; cover of the other sites: H; at two neighbouring atoms of a step's edge (bare Si and bare Si))", "what_changes": "the reaction", "here": "SiHCl₃(g) → SiHCl₂* + Cl*"}, {"series": "dissociative adsorption, as the site changes (reaction: SiHCl₃(g) → SiHCl₂* + Cl*; crystal: 4H-SiC; face: (000-1) with bilayer steps; cover of the other sites: H)", "what_changes": "the site", "here": "at two neighbouring atoms of a step's edge (bare Si and bare Si)"}], "method": {"slab": "The slab has 6 atomic layers, and was built at the bulk's r²SCAN+rVV10 lattice constants. Its lowest two layers are held, as is the underside's ending of H. The top's reconstruction and cover were chosen, and weren't tested against others. For this record DFT relaxed all but the 96 held atoms of the slab's 230 (Si₈₀C₈₀H₇₀), in a periodic cell of 12.30 by 21.30 Å at 90° (2.62 nm²) that is 25 Å high.", "dft": "Plane-wave PAW DFT in our DFT code, with a cutoff of 510 eV (around which the plane waves fade out), the single k-point (0.25, 0.25), Gaussian smearing of 0.02 eV and a dipole correction. Each gas is one molecule in a box, at the same cutoff. Structures were converged on r²SCAN+rVV10's own forces, to 0.03 eV/Å unless a doubt says otherwise, by our optimiser, in which a learned potential only chooses the next point. Each energy is then a single point with a search for lower electronic states, magnetic ones included. The values in HSE06-D3(BJ), rev-vdW-DF2 and RPBE are such single points on r²SCAN+rVV10's structures, and not those methods' own minima or saddles. RPBE has no dispersion term, so can put a state that dispersion binds, as it does a large adsorbed molecule, far too high.", "search": "Paths were searched with the potential PET-MAD (PET-MAD-S 1.6, learned from r²SCAN without spin), with D3(BJ) added. From 2 choices of reacting atoms it relaxed 80 poses with the bonds half made, tried to climb from 5 of them to saddles, and drove the bonds from 10 other starts, and found 10 paths, repeats included. 2 of the lowest paths were then tried in DFT. The record gives one that runs downhill from the gas if there is one, and otherwise the lowest, preferring those without side reactions. Each saddle has a negative curvature in DFT, and was followed down on both sides. A lower path, or another reaction altogether, may exist. Any barrier between the gas and the path's start wasn't searched for in DFT.", "zero_point_terms": "They are harmonic, from the vibrations of 15 atoms at and around the reacting bonds, with all the others held. Each is for r²SCAN+rVV10's own states, and needn't suit a method whose value is between others.", "warnings": "The optimiser's points go through the program's interface for dynamics, which can warn of a trajectory's energy whenever the search jumps to an unrelated structure. A real change of electronic state at a given structure shows against its single point, and is then listed as a doubt."}, "known_errors": ["This sort of step missed our check against measurements. Against 3 measured activation energies of hydrides' and HCl's sticking on Si(001) and Ge(001), with zero-point terms added and the lowest of our mechanisms for each, r²SCAN+rVV10 was off by 0.33 eV on average (98% of their mean size), and too low in each. On the same structures the error was 0.26 eV (77%) in HSE06-D3(BJ), 0.21 eV (62%) in rev-vdW-DF2, 0.19 eV (57%) in RPBE. An apparent activation energy of sticking is only a rough measure of the saddle's energy from the gas.", "In 94 random steps of this kind, a second search with two to four times the tries found a path more than 0.1 eV lower, or one with no barrier, in 6, where barriers averaged 1.0 eV. Six slower ones hadn't ended, and neither search can find a mechanism that wasn't among its routes.", "On our structures, mostly of non-metals, VASP's single points repeated 133 of r²SCAN+rVV10's barriers to 0.008 eV on average (1% of their mean size), and 159 reaction energies to 0.012 eV (1%). A finer k-mesh moved such values by under 0.01 eV on average (under 1%), and by 0.17 eV at most.", "Energies are electronic ones, extrapolated to no smearing, with no zero-point, thermal or entropy terms and no spin–orbit coupling. They hold for this slab and coverage, and the slab's size wasn't varied for this case."], "doubts": ["Some of these results are doubtful; see the notes after them."], "reacting_bonds": {"site_and_mechanism": "SiHCl₂ goes to a surface Si atom and Cl to the other", "bonds_to_form": ["Si231–Si18", "Cl232–Si19"], "bonds_to_break": ["Si231–Cl232"]}, "outcome": "One saddle was found on the path.", "values": [{"quantity": "barrier", "definition": "The energy of the saddle less that of intermediate 1.", "eV": {"r²SCAN+rVV10": 0.32, "HSE06-D3(BJ)": 0.28, "rev-vdW-DF2": 0.11, "RPBE": 0.37}, "agreement": "The slab's 3 methods with dispersion span 0.21 eV, or 66% of r²SCAN+rVV10's value.", "zero_point_term_to_add_eV": {"r²SCAN+rVV10": -0.04}}, {"quantity": "saddle's energy from the gas", "definition": "The energy of the saddle less that of the reactants apart. It's negative where the saddle lies below the gas's level.", "eV": {"r²SCAN+rVV10": -0.07, "HSE06-D3(BJ)": -0.28, "rev-vdW-DF2": -0.3, "RPBE": 0.53}, "agreement": "The slab's 3 methods with dispersion agree on the sign, and span 0.23 eV. RPBE, without dispersion, has the opposite sign to r²SCAN+rVV10.", "zero_point_term_to_add_eV": {"r²SCAN+rVV10": -0.02}}, {"quantity": "reverse barrier", "definition": "The energy of the saddle less that of the path's end.", "eV": {"r²SCAN+rVV10": 3.04, "HSE06-D3(BJ)": 3.31, "rev-vdW-DF2": 2.84, "RPBE": 2.48}, "agreement": "The slab's 3 methods with dispersion span 0.47 eV, or 15% of r²SCAN+rVV10's value.", "zero_point_term_to_add_eV": {"r²SCAN+rVV10": -0.08}}, {"quantity": "largest rise", "definition": "Each method's own largest rise from one state to a later one, between the reactants and the products, among the states that it calculated. In r²SCAN+rVV10 it's from intermediate 1 to the saddle.", "eV": {"r²SCAN+rVV10": 0.32, "HSE06-D3(BJ)": 0.28, "rev-vdW-DF2": 0.11, "RPBE": 0.53}, "agreement": "The slab's 3 methods with dispersion span 0.21 eV, or 66% of r²SCAN+rVV10's value.", "zero_point_term_to_add_eV": {"r²SCAN+rVV10": -0.04}}, {"quantity": "adsorption energy", "definition": "The energy of intermediate 1 less that of the reactants apart. It's negative where the gas binds, before it reacts. Only places near the reacting sites were searched.", "eV": {"r²SCAN+rVV10": -0.39, "HSE06-D3(BJ)": -0.56, "rev-vdW-DF2": -0.4, "RPBE": 0.16}, "agreement": "The slab's 3 methods with dispersion agree on the sign, and span 0.17 eV, or 44% of r²SCAN+rVV10's value. RPBE, without dispersion, has the opposite sign to r²SCAN+rVV10.", "zero_point_term_to_add_eV": {"r²SCAN+rVV10": 0.01}}, {"quantity": "reaction energy", "definition": "The energy of the path's end less that of the reactants apart. It's negative where the step releases energy. The product is the minimum in which this path ends, and may not be the lowest.", "eV": {"r²SCAN+rVV10": -3.12, "HSE06-D3(BJ)": -3.59, "rev-vdW-DF2": -3.13, "RPBE": -1.95}, "agreement": "The slab's 3 methods with dispersion agree on the sign, and span 0.47 eV, or 15% of r²SCAN+rVV10's value. RPBE, without dispersion, has the same sign as r²SCAN+rVV10.", "zero_point_term_to_add_eV": {"r²SCAN+rVV10": 0.05}}], "rate_constants": {"about": "log₁₀ of rates in s⁻¹ over one saddle at one site, by harmonic transition-state theory. Each takes its method's energies, and r²SCAN+rVV10's quantum vibrations of the atoms that the zero-point terms cover, with those under 50 cm⁻¹ raised to that. The spread is that of the methods with dispersion. It isn't the whole error, since tunnelling, other paths, anharmonic motion and the other atoms' entropy are left out. None is given where a barrier is too low for the theory, or from a molecule that the method binds by under 3kT. They haven't been checked against measurements, and aren't rates of growth or etching.", "tables": [{"of": "From the gas over the saddle. It's for a free site and an ideal gas at 1 Torr, and holds while adsorbed molecules mostly desorb again. None is given where they would mostly fill the site.", "rates": [{"celsius": 1100, "log10_per_second": {"r²SCAN+rVV10": 2.2, "HSE06-D3(BJ)": 2.9, "rev-vdW-DF2": 3.0, "RPBE": -0.1}, "spread_in_decades": 0.8}, {"celsius": 1350, "log10_per_second": {"r²SCAN+rVV10": 2.3, "HSE06-D3(BJ)": 2.9, "rev-vdW-DF2": 3.0, "RPBE": 0.4}, "spread_in_decades": 0.7}, {"celsius": 1600, "log10_per_second": {"r²SCAN+rVV10": 2.3, "HSE06-D3(BJ)": 2.9, "rev-vdW-DF2": 3.0, "RPBE": 0.7}, "spread_in_decades": 0.7}]}, {"of": "From intermediate 1 over the saddle. The molecule can desorb instead, so this doesn't rank gases by how readily they react.", "rates": [{"celsius": 1100, "log10_per_second": {"r²SCAN+rVV10": 11.4, "HSE06-D3(BJ)": 11.5, "rev-vdW-DF2": 12.2, "RPBE": null}, "spread_in_decades": 0.8}, {"celsius": 1350, "log10_per_second": {"r²SCAN+rVV10": null, "HSE06-D3(BJ)": 11.7, "rev-vdW-DF2": null, "RPBE": null}}, {"celsius": 1600, "log10_per_second": {"r²SCAN+rVV10": null, "HSE06-D3(BJ)": 11.8, "rev-vdW-DF2": null, "RPBE": null}}]}, {"of": "Backwards from the path's end over the saddle.", "rates": [{"celsius": 1100, "log10_per_second": {"r²SCAN+rVV10": 3.0, "HSE06-D3(BJ)": 2.0, "rev-vdW-DF2": 3.8, "RPBE": 5.1}, "spread_in_decades": 1.8}, {"celsius": 1350, "log10_per_second": {"r²SCAN+rVV10": 4.7, "HSE06-D3(BJ)": 3.9, "rev-vdW-DF2": 5.4, "RPBE": 6.5}, "spread_in_decades": 1.5}, {"celsius": 1600, "log10_per_second": {"r²SCAN+rVV10": 6.0, "HSE06-D3(BJ)": 5.3, "rev-vdW-DF2": 6.5, "RPBE": 7.5}, "spread_in_decades": 1.2}]}]}, "notes": ["Where two minima follow each other on the path, the saddle between them wasn't located. They can differ in conformation or in bonding.", "In the potential, 10 of the 10 paths that were found reached the product with no saddle.", "RPBE's values are less sure, since the program warned of the surface before the step (changed order)."], "states": {"about": "All of these are r²SCAN+rVV10's, unless a key names another method. An atom's number is its place in the cell, and a bonded neighbour is any atom within about 1.3 times the sum of the covalent radii, which at a saddle can be a mere contact. Energies count from the surface before the step, with any arriving gas far away. An imaginary wavenumber is from DFT's curvature along a direction that the optimiser's model gave, so its size is a lower limit. Stiff vibrations are the harmonic ones above 1300 cm⁻¹, of the atoms around the reacting bonds alone. Atoms' moments are Hirshfeld's. A slab's gap and edges are those of the whole thin slab at its k-points, surface states and underside included, so they aren't the material's own. Those points omit Γ, so they can overstate even the slab's gap, and serve only to compare states. Where a molecule has no bound empty level, its LUMO is a state of its box. The dipole is the whole cell's, and is positive where its positive end is on top.", "in_order": [{"state": "the surface before the step", "is": "a minimum", "stiff_vibrations_per_cm": [3013, 3014, 3021], "bonded_neighbours_Å": {"Si18": "C1 1.87, C2 1.87, C46 1.88", "Si19": "C3 1.87, C2 1.87, C47 1.88"}, "bader_charges_e": {"Si18": 2.15, "Si19": 2.15}, "moments_muB": {"cell": 2.0, "Si19": 0.6, "Si18": 0.6, "C2": 0.11}, "gap_eV": {"r²SCAN+rVV10": 1.71, "HSE06-D3(BJ)": 2.13}, "band_edges_from_the_vacuum_eV": {"r²SCAN+rVV10": {"highest_filled": -3.64, "lowest_empty": -1.94}, "HSE06-D3(BJ)": {"highest_filled": -3.94, "lowest_empty": -1.81}}, "dipole_e_Å": 2.48}, {"state": "the arriving gas", "is": "a molecule of SiHCl₃", "lengths_Å": {"Si231–Cl232": 2.03}, "stiff_vibrations_per_cm": [2303], "bonded_neighbours_Å": {"Si231": "H235 1.47, Cl234 2.03, Cl232 2.03, Cl233 2.03", "Cl232": "Si231 2.03"}, "bader_charges_e": {"Si231": 2.97, "Cl232": -0.77}, "homo_lumo_gap_eV": {"r²SCAN+rVV10": 7.45, "HSE06-D3(BJ)": 8.21}}, {"state": "the path's start", "is": "a minimum", "energy_eV": -0.38, "lengths_Å": {"Si231–Si18": 4.12, "Cl232–Si19": 4.33, "Si231–Cl232": 2.03}}, {"state": "intermediate 1", "is": "a minimum", "energy_eV": -0.39, "lengths_Å": {"Si231–Si18": 3.93, "Cl232–Si19": 3.84, "Si231–Cl232": 2.03}, "stiff_vibrations_per_cm": [2308, 3013, 3016, 3017], "bonded_neighbours_Å": {"Si18": "C1 1.87, C2 1.87, C46 1.88", "Si19": "C3 1.87, C2 1.87, C47 1.88", "Si231": "H235 1.47, Cl232 2.03, Cl233 2.03, Cl234 2.04", "Cl232": "Si231 2.03"}, "bader_charges_e": {"Si18": 2.16, "Si19": 2.16, "Si231": 2.96, "Cl232": -0.78, "sum over the atoms from the gas": -0.05}, "moments_muB": {"cell": 0.0, "Si19": -0.55, "Si18": 0.52}, "gap_eV": {"r²SCAN+rVV10": 1.69, "HSE06-D3(BJ)": 2.15}, "dipole_e_Å": 2.36}, {"state": "the saddle", "is": "a saddle", "energy_eV": -0.07, "lengths_Å": {"Si231–Si18": 3.09, "Cl232–Si19": 3.18, "Si231–Cl232": 2.06}, "angles_deg": {"Cl232–Si231–Si18": 86, "Si231–Cl232–Si19": 110}, "imaginary_wavenumber_per_cm": 330, "stiff_vibrations_per_cm": [2242, 3003, 3020, 3031], "bonded_neighbours_Å": {"Si18": "C1 1.88, C2 1.89, C46 1.91", "Si19": "C2 1.83, C3 1.84, C47 1.85", "Si231": "H235 1.47, Cl233 2.05, Cl232 2.06, Cl234 2.10", "Cl232": "Si231 2.06"}, "bader_charges_e": {"Si18": 2.0, "Si19": 2.4, "Si231": 2.82, "Cl232": -0.79, "sum over the atoms from the gas": -0.22}, "moments_muB": {"cell": 0.0, "Si19": 0.33, "Si18": -0.23}, "gap_eV": {"r²SCAN+rVV10": 0.51, "HSE06-D3(BJ)": 0.8}, "dipole_e_Å": 1.93}, {"state": "the path's end", "is": "a minimum", "energy_eV": -3.12, "lengths_Å": {"Si231–Si18": 2.41, "Cl232–Si19": 2.11, "Si231–Cl232": 3.43}, "stiff_vibrations_per_cm": [2242, 3002, 3015, 3026], "bonded_neighbours_Å": {"Si18": "C2 1.87, C1 1.88, C46 1.89, Si231 2.41", "Si19": "C3 1.85, C2 1.85, C47 1.87, Cl232 2.11", "Si231": "H235 1.48, Cl233 2.07, Cl234 2.08, Si18 2.41", "Cl232": "Si19 2.11"}, "bader_charges_e": {"Si18": 2.43, "Si19": 2.92, "Si231": 1.89, "Cl232": -0.79, "sum over the atoms from the gas": -1.15}, "gap_eV": {"r²SCAN+rVV10": 3.27, "HSE06-D3(BJ)": 3.88}, "dipole_e_Å": 2.01}]}, "structures": {"about": "Positions in Å of the reacting groups and the atoms that hold them, with the vacuum along +z. The slab is periodic in its plane, so two bonded atoms may be printed a cell apart. The minima and saddles are r²SCAN+rVV10's.", "the path's start": "C1 1.53 9.72 13.13; C2 4.61 9.72 13.13; C3 7.69 9.73 13.13; Si18 3.07 8.87 12.50; Si19 6.15 8.86 12.50; C46 3.08 8.88 10.62; C47 6.15 8.88 10.62; Si231 3.49 5.73 15.13; Cl232 5.15 5.02 14.21; Cl233 1.83 4.94 14.25; Cl234 3.52 5.16 17.08; H235 3.46 7.19 15.04", "the saddle": "C1 1.53 9.73 13.13; C2 4.62 9.69 13.13; C3 7.71 9.74 13.13; Si18 3.06 8.80 12.56; Si19 6.17 8.99 12.46; C46 3.07 8.87 10.64; C47 6.15 8.89 10.61; Si231 3.31 6.80 14.90; Cl232 5.26 6.55 14.30; Cl233 2.06 5.41 14.04; Cl234 3.42 6.06 16.86; H235 2.81 8.15 15.20", "the path's end": "C1 1.52 9.74 13.13; C2 4.62 9.76 13.13; C3 7.70 9.77 13.12; Si18 3.08 8.87 12.55; Si19 6.16 8.93 12.53; C46 3.07 8.85 10.66; C47 6.15 8.86 10.66; Si231 2.81 7.00 14.06; Cl232 6.20 7.08 13.54; Cl233 3.53 5.06 13.90; Cl234 3.53 7.79 15.86; H235 1.39 6.77 14.36"}, "notes_on_the_results": {"doubts": ["Another proposed path, which might be lower, came to nothing in DFT. The path has a hump, at which no saddle was found.", "The total spin changes between the path's start and intermediate 1. The crossing between the spin states wasn't calculated, and may lie higher or slow the step.", "The single point of the surface before the step has a force of 0.11 eV/Å, where the run that made its structure had 0.02.", "The program warned of the electronic state or energy of the surface before the step (changed order).", "The program warned of the electronic state or energy of intermediate 1 (changed order).", "The program warned of the electronic state or energy of the saddle (changed order)."]}, "run_times": ["relaxations with the learned potential PET-MAD and D3(BJ) (230 atoms): 50 s on 8 vCPUs (Intel Xeon).", "r²SCAN+rVV10 relaxation in our DFT code, with the learned potential PET-MAD choosing the steps, 6 runs (230 to 235 atoms): 115 to 517 s each on 16 vCPUs (AMD EPYC).", "r²SCAN+rVV10 single point in our DFT code, with a search for lower electronic states, 10 runs (230 to 235 atoms): 238 to 476 s each on 16 vCPUs (AMD EPYC).", "search for the step's paths with the learned potential PET-MAD and D3(BJ) (235 atoms): 1,056 s on 16 vCPUs (Intel Xeon).", "r²SCAN+rVV10 relaxation of a molecule in our DFT code, with the learned potential PET-MAD choosing the steps (5 atoms): 15 s on 8 vCPUs (AMD EPYC).", "r²SCAN+rVV10 single point of a molecule in our DFT code, with a search for lower electronic states (5 atoms): 18 s on 8 vCPUs (AMD EPYC).", "r²SCAN+rVV10 search for saddles and their ends in our DFT code, with the learned potential PET-MAD choosing the steps (235 atoms): 25,030 s on 16 vCPUs (AMD EPYC).", "rev-vdW-DF2 single point of a molecule in our DFT code, with a search for lower electronic states (5 atoms): 12 s on 8 vCPUs (AMD EPYC).", "RPBE single point of a molecule in our DFT code, with a search for lower electronic states (5 atoms): 7 s on 8 vCPUs (AMD EPYC).", "HSE06-D3(BJ) single point of a molecule in our DFT code, with a search for lower electronic states (5 atoms): 16 s on 8 vCPUs (AMD EPYC).", "rev-vdW-DF2 single point in our DFT code, with a search for lower electronic states (230 atoms): 320 s on 16 vCPUs (AMD EPYC).", "RPBE single point in our DFT code, with a search for lower electronic states (230 atoms): 215 s on 16 vCPUs (AMD EPYC).", "HSE06-D3(BJ) single point in our DFT code, with a search for lower electronic states (230 atoms): 30 s on one H200.", "rev-vdW-DF2 single points on 3 structures in our DFT code, with a search for lower electronic states (235 atoms): 658 s on 16 vCPUs (AMD EPYC).", "RPBE single points on 3 structures in our DFT code, with a search for lower electronic states (235 atoms): 579 s on 16 vCPUs (AMD EPYC).", "HSE06-D3(BJ) single points on 3 structures in our DFT code, with a search for lower electronic states (235 atoms): 98 s on one H200.", "r²SCAN+rVV10 force constants by finite differences in our DFT code, 4 runs (230 to 235 atoms): 2,239 to 4,778 s each on 16 vCPUs (AMD EPYC).", "r²SCAN+rVV10 force constants by finite differences in our DFT code (5 atoms): 65 s on 8 vCPUs (AMD EPYC)."]}